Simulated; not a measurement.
{"formula": "Li2RhAl", "space_group": "F-43m", "property": "relaxed structure and formation energy", "method": {"name": "r²SCAN", "program": "dft", "known_error": "On alloys and other crystals with few anions or none in our tests, it missed measured formation enthalpies by 0.05 eV per atom and volumes by 1.5% on average. Its competing phases and elements may have used one too. Put on one zero, their energies agreed within 0.13 meV per atom in nine of ten, but about one magnetic run in fifty ended in another state."}, "notes": ["A learned potential took the relaxation's first steps, and DFT finished it. No distortion of lower symmetry was looked for, except any that an order of spins or orbitals brings, so the crystal may be unstable against one.", "The hull is built from a list of measured and predicted phases of these elements, in the same method. Most of those were relaxed by a learned potential and then loosely by DFT, which in a few left the potential's cell as it was.", "In our tests the cohesive energies of 22 transition metals missed by 0.4 eV per atom on average, and a compound carries its elements' errors in proportion.", "The states at the Fermi level are averaged over about 0.1 eV.", "A label such as Li1 counts that element's sites, in the structure's order.", "The formation energy is relative to bcc Li, fcc Rh and fcc Al.", "Our list of phases has no other structure of this formula, so none was compared."], "values": {"formation_energy_eV_per_atom": -0.484, "energy_above_hull_meV_per_atom": 99, "cohesive_energy_eV_per_atom": 3.53, "band_gap_eV": 0.0, "states_at_fermi_level_per_eV_per_atom": 0.31, "unenhanced_sommerfeld_coefficient_mJ_per_K2_per_mol_of_atoms": 0.72, "density_g_per_cm3": 4.51, "volume_Å3_per_atom": 13.23, "magnetic_order": "none", "dimensions_of_bonding": 3, "is_polar": false, "nearest_neighbours_Å": {"Li–Al": 2.58, "Li–Li": 2.58, "Li–Rh": 2.58}, "neighbours": {"Li1": "4 Li at 2.58 Å, 4 Al at 2.58 Å and 6 Rh at 2.98 Å", "Li2": "4 Li at 2.58 Å, 4 Rh at 2.58 Å and 6 Al at 2.98 Å", "Rh": "10 Li (4 at 2.58 and 6 at 2.98 Å) and 4 Al at 2.58 Å", "Al": "10 Li (4 at 2.58 and 6 at 2.98 Å) and 4 Rh at 2.58 Å"}, "lowest_mixture_of_other_formulas": [{"formula": "RhAl", "space_group": "Pm-3m", "share_of_atoms": 0.5, "formation_energy_eV_per_atom": -1.167, "structure_is_from": "the Materials Project"}, {"formula": "Li", "share_of_atoms": 0.5}], "energy_above_that_mixture_meV_per_atom": 99}, "measured": ["Measured at an unlisted temperature: a = 6.011 Å (Czybulka et al., Journal of the Less-Common Metals 161, 303, 1990; COD 1523430). The relaxed volume is 2.6% smaller.", "Measured: volume 13.57 Å³/atom (diffraction)."], "structure": {"cell": {"a": 5.959}, "sites": [["Li", "4a", 0, 0, 0], ["Li", "4c", 0.25, 0.25, 0.25], ["Rh", "4b", 0.5, 0.5, 0.5], ["Al", "4d", 0.75, 0.75, 0.75]], "relaxed_in": "r²SCAN", "before_relaxation": {"source": "a measured one from the Crystallography Open Database", "space_group": "F-43m", "cell": {"a": 6.011}, "sites": [["Li", "4a", 0, 0, 0], ["Li", "4c", 0.25, 0.25, 0.25], ["Rh", "4b", 0.5, 0.5, 0.5], ["Al", "4d", 0.75, 0.75, 0.75]]}}, "notes_on_the_results": {"notes": ["The relaxed crystal is itself among the listed phases, one from the Materials Project, and the Materials Project or the COD lists a sample in its space group.", "No lower state came from starting with parallel or opposed spins."]}, "run_times": {"relaxation_and_ground_state": ["r²SCAN single point, 7 runs: from 4 s (4 atoms, 864 k-points, light settings) to 13 s (8 atoms, 432 k-points, spin-polarised, light settings) on 4 vCPUs (AMD EPYC), summing to 50 s.", "r²SCAN relaxation, 2 runs (4 atoms): 6 s (9×9×9 k-mesh, 4 steps) and 15 s (16×16×16 k-mesh, 5 steps) on 4 vCPUs (AMD EPYC).", "r²SCAN single point with band energies (4 atoms, 1,024 k-points, bands at 145 k-points): 9 s on 4 vCPUs (AMD EPYC).", "Together these used 5.3 vCPU-minutes."]}}